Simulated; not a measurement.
{"formula": "Fe2Rh3", "space_group": "C2/m", "property": "plasma frequency and Fermi velocity", "method": {"name": "r²SCAN", "program": "The DFT code and BoltzTraP2 26.3.1", "known_error": "In our tests on 28 metals, its plasma frequencies missed the measured ones by 13% in the median and were mostly too high, most of all in the magnets Fe and FeSn, at 1.7 and 2.6 times the measured."}, "notes": ["BoltzTraP2 interpolated the bands from 3310 irreducible k-points. The sums over the Fermi surface are at 300 K, without spin–orbit coupling. The plasma frequency is Drude's, unscreened. All electrons are taken to have one mean free path λ, which isn't calculated. Correlations that make electrons heavier are left out.", "These are the figures of the magnetic order that is given, and can change much with that order.", "The remaining notes are on the crystal's structure and ground state.", "r²SCAN puts the magnetic metals Cr, Fe and Co too low in energy beside many of their compounds, so one that has been made can seem unstable, most of all where that element is among its competing phases.", "r²SCAN can give a metal moments that are too large, or that the real one lacks, and can choose the wrong order."], "structure": {"cell": {"a": 8.87, "b": 2.705, "c": 6.376, "beta": 119.22}, "sites": [["Fe", "4i", 0.4052, 0, 0.6053], ["Rh", "2a", 0, 0, 0], ["Rh", "4i", 0.2015, 0, 0.7861]], "relaxed_in": "r²SCAN", "starting_structure": "a calculated one from the Alexandria database"}, "values": {"plasma_frequency_eV": 3.9, "rms_fermi_velocity_1e5_m_per_s": 2.84, "resistivity_times_mean_free_path_1e-16_ohm_m2": 10.0, "lowest_plasma_frequency_eV": 2.25, "highest_plasma_frequency_eV": 5.4, "resistivity_times_mean_free_path_along_best_axis_1e-16_ohm_m2": 5.71, "resistivity_times_mean_free_path_along_worst_axis_1e-16_ohm_m2": 25.1}, "ground_state": {"method": "r²SCAN", "program": "dft", "energy_above_hull_meV_per_atom": 120, "magnetic_order": "antiferromagnetic"}, "notes_on_the_results": {"notes": ["The plasma frequency is 5.40 eV along b, 3.37 along a and 2.25 normal to the ab plane, with a root mean square of 3.90. On their own k-mesh, these sums have 0.96 states per eV and atom at the Fermi level.", "The resistivity times λ is 5.71 × 10⁻¹⁶ Ω m² along b, 11.8 along a and 25.1 normal to the ab plane, with a harmonic mean of 10.0."]}, "run_times": {"this_property": ["r²SCAN single point with band energies, 16 runs (10 atoms, 756 k-points, spin-polarised): from 37 s (bands at 414 k-points) to 2.4 min (bands at 352 k-points) on 16 vCPUs (Intel Xeon), summing to 18 min.", "BoltzTraP2, band interpolation and Boltzmann transport, 3 runs (10 atoms, 26 bands): from 6 s (148 irreducible k-points) to 13 s (1,058 irreducible k-points) on 4 vCPUs (AMD EPYC), summing to 27 s.", "BoltzTraP2, band interpolation and Boltzmann transport (10 atoms, 26 bands, 3,310 irreducible k-points): 42 s on 32 vCPUs (AMD EPYC).", "Together these used 5.3 vCPU-hours."]}}